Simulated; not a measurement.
{"title": "The resistivity that dilute Al adds to W", "method": "Plane-wave PAW DFT in our DFT code, at 570 eV with a Fermi–Dirac smearing of 0.1 eV. In a small cell of 64 sites, r²SCAN relaxed each defect from one or more shaken starts with no symmetry, and the lowest end was searched for lower electronic and magnetic states in each functional but LAK, which is run without spin, and only where r²SCAN finds no moment. A moment that gains under 0.01 eV is dropped. That form, and up to two within 0.2 eV of it, were then relaxed with their symmetry held in a large cell of 216 sites at the crystal's own lattice, which chose between them. The resistivity is that of a lone defect in the infinite metal, to all orders in the large cell's self-consistent potential (on 4×4×4 k-points), and is averaged over its equivalent sites and orientations. One at.% is one defect for each 100 of the crystal's atoms. PBEsol, RPBE and LAK take the same structure, scaled to their own volume of the crystal. It's the cold, dilute limit, with no phonons, clusters or Kondo effect, and with no spin–orbit coupling unless that is named.", "our tests": "In our r²SCAN tests on about ten symmetric defects in six good metals, a denser mesh or a smearing of 0.04 eV changed the resistivity by at most 2%, and a cell of half the size by at most 4% (or 5% for one very weak scatterer). On 28 impurities' places, about twice as many fresh starts of the same kinds found nothing lower by more than about 0.01 eV, but other kinds of start often did. The functionals' spread is no bound on the error. Where H, B, C, N, O, F, P, S, Cl or Ar stands for a host atom, it was also searched from farther off that site. That found a lower form or pair at about one site in five, as their records say. Other guests had that search only in a few roomy hosts. About 600 of the searched sites also had a wider search in VASP, which led to a still lower form or pair at about 4% of them, so some of the rest probably have one too.", "lab check": "This method passed its lab check on elemental metals. The main method differed from the measured residual resistivities of 67 solutes and vacancies, in 12 elemental metals, by 30% on average, where our limit for passing is 35%. The 6 vacancies were off by a factor of 1.6 on average (5 too high), and the 12 solutes in cobalt by a factor of 1.6 on average (11 too low). The worst was a magnetic solute, too low by a factor of 4.9 in r²SCAN, but within a quarter in three other functionals. The main method differed from 6 less certain values, among them Ru's only two, by a factor of 2.3 on average. We found no measurement for Rh, Ir or a compound.", "host": {"formula": "W", "structure": "bcc", "space group": "Im-3m (229)", "a, b and c in r²SCAN, Å": [3.169, 3.169, 3.169]}, "defects": [{"defect": "Al on the W site", "the added resistivity in the dilute limit, in µΩ·cm per at.%, as a mean over directions": {"r²SCAN": 8.11, "PBEsol": 6.63, "RPBE": 7.47, "LAK": 12.1}, "the methods' range, as % of their mean": 64, "that resistivity from the small cell, in r²SCAN": {"relaxed": 8.16, "with the host's atoms left on their sites": 7.92, "relaxed, with spin–orbit coupling": 11.9}, "the relaxed defect, in r²SCAN": {"nearest atoms' distances from it, Å (and those of their sites in the perfect crystal)": ["8 W at 2.77 (2.74)", "6 W at 3.13 (3.17)"], "largest move of a host atom, Å": 0.04, "swelling of the crystal at a fixed number of sites, Å³, from the stress": -1.5, "Bader charge, e": 1.6}, "search": {"starts": 1}, "doubts": ["Some of these results are doubtful; see the notes after them."], "notes_on_the_results": {"doubts": ["Spin–orbit coupling, which these values lack, raises the small cell's by 46%."]}}], "series": ["The resistivity of Al in place of an atom in conductors for wiring", "The resistivity of foreign atoms on the W site of W"], "structures, in r²SCAN": {"crystal": {"primitive vectors, Å": [[-1.5845, 1.5845, 1.5845], [1.5845, -1.5845, 1.5845], [1.5845, 1.5845, -1.5845]], "atoms, Å": ["W 0 0 0"], "supercell, in primitive vectors": [[6, 0, 0], [0, 6, 0], [0, 0, 6]]}, "Al on the W site": {"place in the crystal, Å": [0.0, 0.0, 0.0], "nearest atoms, from there": ["Al 0 0 0", "W 1.6 1.6 -1.6", "W -1.6 -1.6 1.6", "W 1.6 -1.6 1.6", "W -1.6 1.6 -1.6", "W -1.6 1.6 1.6", "W 1.6 1.6 1.6", "W 1.6 -1.6 -1.6", "W -1.6 -1.6 -1.6", "W 3.132 0 0", "W -3.132 0 0", "W 0 3.132 0", "W 0 0 3.132", "W 0 -3.132 0", "W 0 0 -3.132", "W 0 -3.171 3.171", "W 0 3.171 -3.171", "W -3.171 0 3.171", "W 3.171 3.171 0", "W 3.171 0 3.171", "W -3.171 3.171 0", "W 0 3.171 3.171", "W 0 -3.171 -3.171", "W 3.171 0 -3.171", "W 3.171 -3.171 0", "W -3.171 0 -3.171", "W -3.171 -3.171 0"]}}, "run_times": ["r²SCAN relaxation of the perfect crystal in our DFT code (1 atoms): 5 s on 8 vCPUs (AMD EPYC).", "r²SCAN relaxations from several starts, without symmetry, in our DFT code (64 atoms): 664 s on 16 vCPUs (AMD EPYC).", "r²SCAN search for lower electronic states in our DFT code (64 atoms): 416 s on 16 vCPUs (AMD EPYC).", "PBEsol stresses of the perfect crystal, for its volume, in our DFT code (1 atoms): 7 s on 8 vCPUs (AMD EPYC).", "PBEsol search for lower electronic states in our DFT code (64 atoms): 108 s on 16 vCPUs (AMD EPYC).", "RPBE stresses of the perfect crystal, for its volume, in our DFT code (1 atoms): 7 s on 8 vCPUs (AMD EPYC).", "RPBE search for lower electronic states in our DFT code (64 atoms): 118 s on 16 vCPUs (AMD EPYC).", "r²SCAN relaxation in our DFT code (216 atoms): 182 s on 16 vCPUs (AMD EPYC).", "r²SCAN residual resistivity in our DFT code, 3 runs (64 to 216 atoms): 40 to 326 s each on 16 vCPUs (AMD EPYC).", "PBEsol residual resistivity in our DFT code (216 atoms): 262 s on 16 vCPUs (AMD EPYC).", "RPBE residual resistivity in our DFT code (216 atoms): 420 s on 16 vCPUs (AMD EPYC).", "LAK stresses of the perfect crystal, for its volume, in our DFT code (1 atoms): 7 s on 8 vCPUs (AMD EPYC).", "LAK residual resistivity in our DFT code, in which at least one calculation stopped for want of memory: 224 s on 16 vCPUs (AMD EPYC).", "LAK residual resistivity in our DFT code (216 atoms): 23 s on one H200.", "r²SCAN+SOC residual resistivity in our DFT code (64 atoms): 250 s on 16 vCPUs (AMD EPYC).", "r²SCAN single point on the perfect supercell in our DFT code, 2 runs (64 to 216 atoms): 17 to 57 s each on 16 vCPUs (AMD EPYC).", "PBEsol single point on the perfect supercell in our DFT code (216 atoms): 54 s on 16 vCPUs (AMD EPYC).", "RPBE single point on the perfect supercell in our DFT code (216 atoms): 72 s on 16 vCPUs (AMD EPYC).", "r²SCAN stresses of the perfect crystal, for its volume, in our DFT code (1 atoms): 6 s on 8 vCPUs (AMD EPYC)."]}